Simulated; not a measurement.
{"property": "adsorption energy", "adsorbate": "HNMe2", "adsorbate_name": "dimethylamine", "adsorbate_formula": "C2H7N", "surface": "bare Ag(111)", "series": ["Adsorption of HNMe2 on the close-packed faces of bare metals, changing the metal"], "definition": "The energy of the slab with one adsorbate, less those of the relaxed clean slab and the free adsorbate, so that a negative one means binding. It has no zero-point, thermal or spin–orbit term.", "method": "Plane-wave PAW DFT, with a dipole correction and Gaussian smearing of 0.2 eV, extrapolated to none. r²SCAN+rVV10 relaxed the slabs at a cutoff of 570 eV with a shifted 2×2 mesh, and their energies are single points with a shifted 4×4 mesh. rev-vdW-DF2 and vdW-DF2 each relaxed the lowest structure and its references again, with no search of its own (so a looser form may be lower in it) and with the slab scaled to its own lattice, at 510 eV (570 for vdW-DF2). The free adsorbate is in a box, at Γ with 0.01 eV of smearing, relaxed from a conformer that the learned potential OrbMol chose. The DFT code's cutoffs are the middle of a smooth edge, and its single points have its search for lower electronic states. The slab's runs have no spin.", "slab": "The slab was cut from the bulk crystal, with 4 atomic layers. The lowest 2 are held at the bulk's places. Its cell has 64 Ag, and one adsorbate on one side, which is 0.87 per nm².", "search": "The learned potential PET-MAD with D3 and another learned potential proposed poses from 240 starts and 48 further moves. DFT took a few steps in 10 trials, and went on to relax 5. The search was for the whole molecule, and didn't look for its reactions, whose products may lie much lower. Starts were put in contact, so a barrier may lie between the gas and a structure here.", "known_errors": "Against 16 measured energies of NH₃ and small organic molecules on Cu, Ag, Au and Pt, r²SCAN+rVV10 failed our check. It missed them by 0.22 eV on average (31% of their mean), always binding too strongly, and changes between like cases by 0.22 eV (42%). The other methods' errors in the energies were 11% in rev-vdW-DF2, 34% in vdW-DF2 and 55% in RPBE (4 cases). Against the RPA on its own structures, on Cu, Ru, Mo and TiN, r²SCAN+rVV10 bound molecules more strongly by 0.42 eV on average (44%, in 38 cases), and atoms and radicals by 0.45 eV (12%, in 17). rev-vdW-DF2 did so by 21% and 13%. In 70 random cases, two searches that were at least as thorough as this one differed by over 0.05 eV in five (by up to 1.2 eV, or about 50%), and in a sixth only one of them found a minimum with the molecule whole. So a lower structure is missed in a few per cent or more. In 25 cases, 1.3 to 2 times the area moved the energy by 0.02 eV on average (1%), and 0.19 at most. On ten metallic faces two more held layers moved CO's and O's energies by 0.06 eV on average (2%), and by 0.13 at most.", "adsorption_energy_eV": {"r²SCAN+rVV10": -0.85, "rev-vdW-DF2": -0.7, "vdW-DF2": -0.58}, "agreement": "The 3 functionals agree on the sign. They span 0.27 eV, or 32% of r²SCAN+rVV10's value.", "log10_of_the_desorption_rate_per_s": {"about": "Only an estimate, which takes the binding energy for the barrier. Its prefactor of 1e16 per second is assumed, and could be off by two or three powers of ten. Each 0.1 eV of error in the energy is about another, and r²SCAN+rVV10 mostly binds too strongly, so the true rate is probably higher, and may lie outside the range. A reaction may come first.", "150 °C": {"r²SCAN+rVV10": 6, "range_over_the_functionals": [6, 9]}, "300 °C": {"r²SCAN+rVV10": 9, "range_over_the_functionals": [9, 11]}}, "in_r²SCAN+rVV10": {"geometry": {"about": "A bond here is a distance within 0.4 Å of the sum of two covalent radii, or 0.3 Å with H.", "binding": "Its N is bonded to 1 Ag of the surface.", "bonds_to_the_surface": {"adsorbate N (which had bonds to 2 C and 1 H) to surface Ag": {"ang": [2.41], "bond_index_ICOBI": [0.15]}}, "height_of_its_lowest_N_over_the_outermost_Ag_ang": 2.48, "its_most_changed_bonds_free_and_adsorbed_ang": {"C–N": [[1.452, 1.465], [1.452, 1.465]]}, "angles_free_and_adsorbed_deg": {"at its bonded N": [[109.4, 109.4, 112.1], [108.9, 108.9, 111.7]]}, "largest_move_in_the_slab_but_for_H_ang": {"Ag": 0.07}, "shortest_distance_to_its_periodic_images_ang": 7.83}, "parts_of_the_energy_eV": {"straining_the_slab": 0.02, "straining_the_adsorbate": 0.01, "joining_the_two_in_those_shapes": -0.88}, "rVV10's_term_within_the_whole_eV": -0.32, "bader_charges_e": {"net_on_the_adsorbate's_atoms": 0.06, "at_its_closest_bonds_before_and_after": {"adsorbate N (which had bonds to 2 C and 1 H)": [-1.03, -1.04], "surface Ag": [-0.02, 0.11]}}, "dipole_of_the_free_adsorbate_debye": 0.97, "work_function_clean_and_covered_eV": [4.51, 3.75], "d_band_centre_of_the_clean_site_from_the_fermi_level_eV": {"Ag": -4.39}, "other_relaxed_structures": [{"binding": "Its H is near enough to the surface's Ag for a long or partial bond.", "closest_bonds": ["adsorbate H (which had bonds to 1 C) to surface Ag, 2.39 Å"], "energy_from_the_same_zero_eV": -0.47}], "structure": {"about": "In Å, from the slab's nearest atom, with z along the outward normal.", "cell_ang": [[11.53, 0.0, 0.0], [-5.765, 9.985, 0.0], [0.0, 0.0, 28.0]], "adsorbate": ["C 0.95 -0.85 3.02", "N 0.05 0.13 2.40", "C -1.28 0.10 3.02", "H 1.95 -0.75 2.60", "H 1.00 -0.74 4.11", "H 0.59 -1.86 2.78", "H 0.45 1.06 2.52", "H -1.90 0.89 2.59", "H -1.24 0.22 4.11", "H -1.76 -0.86 2.79"], "nearest_atoms_of_the_slab": ["Ag 0.00 0.00 0.00", "Ag 2.91 0.00 -0.10", "Ag -2.91 0.00 -0.11", "Ag 1.45 -2.51 -0.10", "Ag 1.45 2.52 -0.10", "Ag -1.45 2.52 -0.10", "Ag -1.45 -2.51 -0.09", "Ag -4.32 2.50 -0.08", "Ag 4.33 -2.49 -0.08", "Ag -4.33 -2.49 -0.07"]}}, "as_the_other_functionals_relaxed_it": {"rev-vdW-DF2": {"lattice_longer_by_percent": 0.8, "bond_from_its_N_to_Ag_ang": 2.44}, "vdW-DF2": {"lattice_longer_by_percent": 6.2, "binding": "Its N is near enough to the surface's Ag for a long or partial bond.", "distance_from_its_N_to_Ag_ang": 2.58}}, "orbital_levels_from_the_vacuum_eV": {"about": "An empty level within 1.2 eV of the vacuum is left out.", "r²SCAN+rVV10": {"free_adsorbate": {"highest_filled": -5.28}}}, "runs_below": "They are those on the slab with its adsorbate, and any that ran out of memory. The references' had like inputs, and are left out with their warnings. The first steps were stopped after six on purpose, which the DFT code can call a failure.", "run_times": ["relaxations with a learned potential, and not DFT (74 atoms): 14 s on one shared H100.", "search for poses with the learned potential PET-MAD-S 1.6.0 and D3 (74 atoms): 753 s on 16 vCPUs (AMD EPYC).", "r²SCAN+rVV10 first steps from several poses in the DFT code, 3 runs (74 atoms): 602 to 2,543 s each on 8 vCPUs (AMD EPYC, Intel Xeon).", "r²SCAN+rVV10 relaxation, 4 runs (74 atoms): 284 to 1,424 s each on 8 vCPUs (AMD EPYC, Intel Xeon).", "r²SCAN+rVV10 single point, 3 runs (74 atoms): 429 to 938 s each on 16 vCPUs (Intel Xeon).", "rev-vdW-DF2 relaxation (74 atoms): 362 s on 8 vCPUs (AMD EPYC).", "rev-vdW-DF2 single point (74 atoms): 206 s on 16 vCPUs (Intel Xeon).", "vdW-DF2 relaxation (74 atoms): 619 s on 8 vCPUs (AMD EPYC).", "vdW-DF2 single point (74 atoms): 168 s on 16 vCPUs (AMD EPYC)."]}